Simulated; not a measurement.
{"formula": "C34H32N2S2", "space_group": "P-1", "property": "Bader charges", "method": {"name": "r²SCAN+rVV10, with Bader's analysis of the density", "program": "our DFT code", "known_error": "In our tests on over 100 crystals, our DFT code's and VASP's mean charges of an element differed by 0.01 e in the median, and by about 0.3 e at most, in perchlorates, where our DFT code's match a calculation with all the electrons."}, "notes": ["Sites are numbered by element in the order of the structure's list, and are given only where an element's atoms differ by 0.05 e or more.", "A Bader charge is not an oxidation state: in a salt it's usually smaller, and in an alloy it also counts how the atoms share the space.", "Our own script averages the atoms' charges, and gives any maximum of the density on a bond between two like atoms of a non-metal or metalloid to those atoms."], "caution": "The crystal's structure or ground state is in some doubt; see the notes after the results.", "structure": {"cell": {"a": 7.536, "b": 9.48, "c": 9.648, "alpha": 84.47, "beta": 75.62, "gamma": 81.89}, "sites": [["C", "2i", 0.0258, 0.3558, 0.0503], ["C", "2i", 0.0455, 0.6119, 0.0726], ["C", "2i", 0.0633, 0.2212, 0.1227], ["C", "2i", 0.0695, 0.4689, 0.1189], ["C", "2i", 0.0803, 0.1927, 0.7741], ["C", "2i", 0.1317, 0.2296, 0.2407], ["C", "2i", 0.1799, 0.1148, 0.3316], ["C", "2i", 0.2105, 0.2819, 0.6676], ["C", "2i", 0.2216, 0.0107, 0.4063], ["C", "2i", 0.2396, 0.796, 0.0792], ["C", "2i", 0.2511, 0.7513, 0.4538], ["C", "2i", 0.2728, 0.8875, 0.489], ["C", "2i", 0.3048, 0.6307, 0.5336], ["C", "2i", 0.3492, 0.8981, 0.6058], ["C", "2i", 0.3803, 0.6425, 0.6492], ["C", "2i", 0.4023, 0.7766, 0.6845], ["C", "2i", 0.4215, 0.6992, 0.0505], ["H", "2i", 0.0338, 0.1153, 0.718], ["H", "2i", 0.0396, 0.1201, 0.0921], ["H", "2i", 0.153, 0.1307, 0.8507], ["H", "2i", 0.1401, 0.3377, 0.5883], ["H", "2i", 0.1923, 0.7399, 0.3644], ["H", "2i", 0.2178, 0.852, 0.9781], ["H", "2i", 0.2447, 0.8781, 0.1499], ["H", "2i", 0.256, 0.3612, 0.7216], ["H", "2i", 0.2878, 0.5268, 0.5049], ["H", "2i", 0.3333, 0.2167, 0.611], ["H", "2i", 0.3693, 1.0018, 0.6327], ["H", "2i", 0.4235, 0.5478, 0.7107], ["H", "2i", 0.421, 0.6158, 0.9799], ["H", "2i", 0.4473, 0.6476, 0.1511], ["H", "2i", 0.4637, 0.7867, 0.7726], ["H", "2i", 0.4642, 0.2398, 1.0005], ["N", "2i", 0.0854, 0.7169, 0.1535], ["S", "2i", 0.1546, 0.4061, 0.2677]], "relaxed_in": "r²SCAN+rVV10", "starting_structure": "a measured one from the Crystallography Open Database"}, "values": {"mean_charges_e": {"C": 0.02, "H": 0.03, "N": -1.12, "S": 0.24}, "charges_of_unlike_sites_e": {"C1": 0.0, "C2": 0.44, "C3": 0.02, "C4": -0.21, "C5": 0.35, "C6": -0.09, "C7": -0.16, "C8": -0.02, "C9": -0.19, "C10": 0.36, "C11": -0.03, "C12": 0.08, "C13": -0.03, "C14": -0.03, "C15": -0.04, "C16": -0.03, "C17": -0.02, "H1": 0.03, "H2": 0.07, "H3": -0.02, "H4": 0.01, "H5": 0.08, "H6": -0.01, "H7": 0.02, "H8": 0.01, "H9": 0.06, "H10": 0.02, "H11": 0.06, "H12": 0.04, "H13": 0.01, "H14": 0.01, "H15": 0.05, "H16": 0.02}, "mean_basin_volumes_Å3": {"C": 10.3, "H": 6.6, "N": 10.2, "S": 25.1}}, "ground_state": {"method": "r²SCAN+rVV10", "program": "our DFT code", "energy_above_hull_meV_per_atom": 207, "magnetic_order": "none"}, "notes_on_the_results": {"notes": ["The basins leave out 4% of the cell, where the density is under 0.001 electrons per bohr³.", "The remaining notes are on the crystal's structure and ground state.", "Its volume ends 8% smaller than in the measured structure from which it began. The calculation leaves out thermal and zero-point expansion.", "In our tests on crystals of molecules, so narrow a gap in r²SCAN+rVV10 was typically 25 to 40% narrower than HSE06's, which may itself be too narrow."]}, "run_times": {"this_property": ["Our DFT code, r²SCAN+rVV10 single point with Bader charges (70 atoms, 60 k-points): 46 s on 16 vCPUs (Intel Xeon)."]}}